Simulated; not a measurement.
{"formula": "Sc4Mg3Sn", "space_group": "R-3m", "property": "relaxed structure and formation energy", "method": {"name": "r²SCAN", "program": "dft", "known_error": "On alloys and other crystals with few anions or none in our tests, it missed measured formation enthalpies by 0.05 eV per atom and volumes by 1.5% on average. Its competing phases and elements may have used any of our builds. Put on one zero, their energies agreed within 0.13 meV per atom in nine of ten, but about one magnetic run in fifty ended in another state."}, "notes": ["A learned potential took the relaxation's first steps, and DFT finished it. No distortion of lower symmetry was looked for, except any that an order of spins or orbitals brings, so the crystal may be unstable against one.", "The values with spin–orbit coupling rest on a further run, with no atom moved and the spins started along c. All the others leave it out.", "The hull is built from a list of measured and predicted phases of these elements, in the same method. Most of those were relaxed by a learned potential and then loosely by DFT, which in a few left the potential's cell as it was.", "In our tests the cohesive energies of 22 transition metals missed by 0.4 eV per atom on average, and a compound carries its elements' errors in proportion.", "The states at the Fermi level are averaged over about 0.1 eV.", "A label such as Sc1 counts that element's sites, in the structure's order.", "The formation energy is relative to hcp Sc (ferromagnetic in r²SCAN, unlike the real metal; the moments lower that metal by about 40 meV per Sc atom), hcp Mg and grey Sn.", "Our list of phases has no other structure of this formula, so none was compared.", "r²SCAN puts grey tin, the reference for Sn, about 0.1 eV per atom too far below white tin, the metal (against the real difference in Mehl et al., arXiv:2010.07168). So a metal's formation energy can be about 0.1 eV too high for each Sn atom, as our fit to measured intermetallics also finds, with a wide scatter. That changes its energy above the hull only where elemental Sn is a competing phase."], "caution": "Some of these results are doubtful; see the notes after them.", "values": {"formation_energy_eV_per_atom": -0.245, "energy_above_hull_meV_per_atom": 31, "cohesive_energy_eV_per_atom": 3.31, "band_gap_eV": 0.0, "states_at_fermi_level_per_eV_per_atom": 0.68, "unenhanced_sommerfeld_coefficient_mJ_per_K2_per_mol_of_atoms": 1.61, "density_g_per_cm3": 3.41, "volume_Å3_per_atom": 22.63, "magnetic_order": "antiferromagnetic", "kind_of_order_is_decided_in_this_method": false, "net_moment_μB_per_formula_unit": 0.0, "formation_energy_with_spin_orbit_eV_per_atom": -0.245, "band_gap_with_spin_orbit_eV": 0.0, "states_at_fermi_level_with_spin_orbit_per_eV_per_atom": 0.68, "dimensions_of_bonding": 3, "is_polar": false, "nearest_neighbours_Å": {"Sc–Mg": 3.01, "Sc–Sn": 3.07}, "neighbours": {"Sc1": "3 Sn at 3.08 Å, 5 Mg (1 at 3.10, 3 at 3.12 and 1 at 3.18 Å) and 6 Sc (3 at 3.55 and 3 at 3.56 Å)", "Sc2": "7 Mg (1 at 3.01, 3 at 3.05 and 3 at 3.09 Å), 1 Sn at 3.07 Å and 6 Sc (3 at 3.56 and 3 at 3.59 Å)", "Mg1": "8 Sc (6 at 3.09 and 2 at 3.10 Å) and 6 Mg at 3.51 Å", "Mg2": "8 Sc at 3.01 to 3.18 Å, 3 Mg at 3.51 Å and 3 Sn at 3.62 Å", "Sn": "8 Sc (2 at 3.07 and 6 at 3.08 Å) and 6 Mg at 3.62 Å"}, "lowest_mixture_of_other_formulas": [{"formula": "ScMg", "space_group": "Pm-3m", "share_of_atoms": 0.5, "formation_energy_eV_per_atom": -0.039, "structure_is_from": "the Materials Project"}, {"formula": "Sc5Sn3", "space_group": "P6_3/mcm", "share_of_atoms": 0.333, "formation_energy_eV_per_atom": -0.753, "structure_is_from": "the Materials Project"}, {"formula": "ScMg3", "space_group": "P6_3/mmc", "share_of_atoms": 0.167, "formation_energy_eV_per_atom": -0.033, "structure_is_from": "the Materials Project"}], "energy_above_that_mixture_meV_per_atom": 31}, "structure": {"cell": {"a": 5.037, "c": 24.711}, "sites": [["Sc", "6c", 0, 0, 0.1253], ["Sc", "6c", 0, 0, 0.3759], ["Mg", "3a", 0, 0, 0], ["Mg", "6c", 0, 0, 0.254], ["Sn", "3b", 0, 0, 0.5]], "relaxed_in": "r²SCAN", "before_relaxation": {"source": "a calculated one from the Alexandria database", "space_group": "R-3m", "cell": {"a": 5.034, "c": 24.735}, "sites": [["Sc", "6c", 0, 0, 0.125], ["Sc", "6c", 0, 0, 0.3755], ["Mg", "3a", 0, 0, 0], ["Mg", "6c", 0, 0, 0.2539], ["Sn", "3b", 0, 0, 0.5]]}}, "notes_on_the_results": {"notes": ["The relaxed crystal is itself among the listed phases, one from Alexandria.", "The magnetic order is undecided, since the lowest states are too close to rank with confidence. Only some starts reach its moments, and DFT often gives such a metal moments that the real one lacks, so this one's may not be real.", "In its magnetic order, a distortion strains the crystal by up to 1.7%, which is averaged out in the structure that is given."]}, "run_times": {"relaxation_and_ground_state": ["The learned potential PET-MAD, first guess at the structure, which DFT may not use (8 atoms): 13 s on 4 vCPUs (AMD EPYC).", "r²SCAN single point, 16 runs: from 6 s (8 atoms, 196 k-points, light settings) to 48 s (8 atoms, 500 k-points, spin-polarised) on 4 vCPUs (AMD EPYC), summing to 5.1 min.", "r²SCAN single point, 6 runs (16 atoms, spin-polarised): from 16 s to 44 s (both of those: 128 k-points, light settings) on 16 vCPUs (AMD EPYC), summing to 2.5 min.", "r²SCAN relaxation, 2 runs (spin-polarised, 5 steps): 17 s (8 atoms, 256 k-points) and 42 s (16 atoms, 120 k-points) on 16 vCPUs (AMD EPYC).", "r²SCAN single point with band energies (16 atoms, 250 k-points, bands at 210 k-points, spin-polarised): 79 s on 16 vCPUs (AMD EPYC).", "r²SCAN single point with density of states (16 atoms, 54 k-points, 432-point k-mesh for the density of states, spin-polarised): 22 s on 16 vCPUs (AMD EPYC).", "r²SCAN+SOC single point with density of states (16 atoms, 54 k-points, 432-point k-mesh for the density of states): 1.9 min on 16 vCPUs (AMD EPYC).", "Together these used 2.3 vCPU-hours."]}}